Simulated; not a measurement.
{"formula": "CeNiGe", "space_group": "P6_3/mmc", "property": "a calculation that gave no result", "of": {"calculation": "a fit to the energies of spin orders", "settings": {"transition": "Néel"}}, "method": {"name": "a fit to the energies of spin orders, for the crystal as relaxed in r²SCAN", "program": "The DFT code for the ground state"}, "notes": ["The remaining notes are on the crystal's structure and ground state.", "r²SCAN leaves the 4f electron of trivalent Ce at the Fermi level, which can make an insulator a metal. A partly filled 4f shell has several states in r²SCAN, and a calculation can end in one that is up to 0.1 eV per atom above the lowest.", "In our tests on intermetallic compounds and pnictides of trivalent Ce, HSE06 closed so narrow a gap in about half, and widened it in most others. So the gap in r²SCAN can be too wide as well as too narrow, and the crystal may be a metal.", "r²SCAN can choose the wrong magnetic order, or give one to a crystal that really has none."], "structure": {"cell": {"a": 4.17, "c": 7.67}, "sites": [["Ce", "2a", 0, 0, 0], ["Ni", "2c", "1/3", "2/3", 0.25], ["Ge", "2d", "1/3", "2/3", 0.75]], "relaxed_in": "r²SCAN", "starting_structure": "a measured one from the Crystallography Open Database"}, "ground_state": {"method": "r²SCAN", "program": "dft", "energy_above_hull_meV_per_atom": 0, "magnetic_order": "antiferromagnetic"}, "notes_on_the_results": {"notes": ["The calculation in r²SCAN gave no ordering temperature. The couplings were to be fitted to the energies of collinear orders. 16 runs were made, in cells of up to 24 atoms, of which 6 are left out, for moments that changed their sizes or directions. The k-meshes have 40 to 90 points. That leaves too few to fix the couplings, so there are no values. Spins that turn over or change size with their order don't follow a Heisenberg model.", "The remaining notes are on the crystal's structure and ground state.", "The crystal's relaxation began in space group Pnma with 12 atoms in the primitive cell, and ended within 0.03 Å of the higher symmetry of space group P6_3/mmc."]}, "run_times": {"this_calculation": ["r²SCAN single point, 5 runs (12 atoms, 90 k-points, spin-polarised): 37 to 54 s each on 4 vCPUs (AMD EPYC), summing to 3.6 min.", "r²SCAN single point, 18 runs (24 atoms, spin-polarised): from 15 s to 30 s (both of those: 48 k-points) on 16 vCPUs (AMD EPYC), summing to 6.2 min.", "Together these used 1.9 vCPU-hours."]}}